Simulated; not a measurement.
{"property": "formation energy and charge levels of a defect in a 2D semiconductor or insulator", "host": "monolayer MoS₂ (2H)", "formula": "MoS2", "defect": "the atoms of CF on a site of S", "symbol": "CF_S", "series": ["Groups on a site of S, in monolayer MoS₂, with what is put in changing", "Monolayers with CF on the site of an anion, with the host changing"], "method": "Plane-wave PAW DFT in our DFT code, on a free-standing monolayer that repeats only in its plane, with no symmetry and no vibrations. r²SCAN+rVV10 made 64 rough relaxations in a cell of 48 sites at one k-point, from different sites, remade bonds, random moves and net spins, and from the lowest neutral shapes among 120 relaxations in a learned potential. The search had no starts from the learned potential PET-MAD. In 3,051 other cases its starts gave a neutral form over 0.1 eV (4% of a typical gap) below the other first starts' in 1.0%, and such a form of another defect in 2.4%. That test covered only neutral states. r²SCAN+rVV10 relaxed the lowest few at each charge in the main cell of 108 sites at Γ, and HSE06, which has no dispersion here, relaxed the lowest few of those, and each charge's shape at the next. r²SCAN+rVV10 also tried HSE06's lowest. rev-vdW-DF2 relaxed only r²SCAN+rVV10's lowest, or failing that HSE06's. Each of these three functionals has its own lattice, which is held. Forces were brought under 0.025 eV/Å. The charges from −2 to +2 were tried. The screened hybrid is a single point on HSE06's structure. It is r²SCAN with a share of exact exchange that follows the sheet's calculated screening, from 6% at short range to 100% at long range. Spin–orbit coupling is only in the values that name it, which are single points with any moment along the normal. Each listed charge's lowest state in the main cell was tested by our DFT code's search for lower electronic states. A charged cell is corrected to a lone defect by our own form of the dielectric-slab correction (after Komsa and others, Phys. Rev. X 4, 031044), with r²SCAN+rVV10's static polarisabilities and the far atoms' potentials.", "lab_check_and_known_error": "This kind missed its lab check for levels, sites and ionisation energies, and passed it for the type of doping. The levels were measured by tunnelling in Mo and W dichalcogenides on substrates, while these sheets are free, and are themselves uncertain by 0.1 to 0.35 eV. With spin–orbit shifts added, HSE06's one-electron levels missed 21 measured depths by 0.30 eV on average (14% of the gap, against a mark of 10%), mostly by being shallower, and ordered 87% of clearly different pairs rightly. Its charge transition levels missed 12 by 0.29 eV (15%), the screened hybrid's by 0.27 (14%), and both ordered only 55% rightly. HSE06 had the measured type of doping in 24 of 26 cases, and the site, shape or spin in 10 of 14, some of them measured on thicker crystals, and two hosts' ionisation energies missed by 3% on average. Before doubtful measurements were set aside those were 25 of 29, 10 of 15 and, for three hosts, 6%. No formation energy was checked against a measurement. In r²SCAN+rVV10, and mostly in Mo and W dichalcogenides, a cell about twice as large moved formation energies and levels by 0.02 eV on average (under 1% of the mean energy or gap), though a shallow carrier's can move by 0.2. In that functional VASP repeated 49 formation energies to 0.02 eV on average (0.7% of their mean size), and 99 levels to under 0.01 eV (0.3% of the gap). In 59 cases from across this kind, a search with three times the starts found an HSE06 state that was over 0.1 eV lower (4% of a typical gap) at 10 of 195 charges, by up to 0.85 eV, though at none in a Mo or W dichalcogenide.", "definitions": "A defect counts as named while its guests stay near their sites and no other atom leaves its own by most of a bond. Other defects of the same atoms, such as swaps, weren't searched in full. Charge transition levels are thermodynamic, between the lowest shapes and spins found at each charge, and include the weakly screened energy of charging a sheet in vacuum. Of the band gaps, only the screened hybrid's and G₀W₀'s have that energy too, so a level just beyond another method's edge (a negative depth) can be inside a free sheet's gap. The screened hybrid's depths can be a few tenths of an eV too large, as its gap is mostly wider than G₀W₀'s and lacks spin–orbit coupling. A substrate or a dielectric would narrow the gap, and make donors and acceptors shallower. A carrier spreads over the cell if its mean weight on the outer half of the atoms is over 60% of that on all. A charge that is only such a carrier isn't counted, and a method that doesn't hold a charge has no value for its levels. A defect that is positive at mid-gap acts as a donor, and one that is negative as an acceptor, while a neutral one may still be a deep trap. There two charges are given where a level lies within 0.1 eV, and a neutral defect's spread carrier counts as given up. The screening length is 2π times the in-plane polarisability. One-electron levels are Kohn–Sham eigenvalues above that method's valence band, aligned by the far atoms with no charge correction. They're among the ten bands on either side of the last filled one, less those that spread over the cell. Without spin or spin–orbit coupling each holds two electrons. HSE06's solid reservoirs have r²SCAN+rVV10's cells, which are scaled to its own minimum unless they hold layers, chains or molecules. In a limit that is rich in one of the host's elements, the monolayer sets the other's, and no further compound is considered. A method in which the monolayer is unstable against its elements has no such limits. Heights count from the bent sheet, and nearest atoms are in Å from the defect's middle, with z along the normal. Moments are Hirshfeld's. A small v is a vacancy.", "notes": ["At the charge +2, r²SCAN+rVV10 didn't hold a further hole at the defect.", "At the charge -2, r²SCAN+rVV10 didn't hold a further electron at the defect.", "In the screened hybrid the charge +1 is stable over less than 0.15 eV, which is within the method's error."], "host_values": {"lattice_constants_Å": {"HSE06": [3.15], "r²SCAN+rVV10": [3.172], "rev-vdW-DF2": [3.17]}, "bonds_in_HSE06_Å": {"Mo–S": [2.39]}, "band_gap_eV": {"HSE06": 2.22, "screened hybrid": 2.75, "r²SCAN+rVV10": 1.77, "rev-vdW-DF2": 1.73, "r²SCAN+rVV10 with spin–orbit coupling": 1.73, "G₀W₀ from r²SCAN, on HSE06's structure": 2.49}, "valence_band_from_the_vacuum_eV": {"HSE06": -6.38, "screened hybrid": -6.66, "r²SCAN+rVV10": -6.16, "rev-vdW-DF2": -6.16, "r²SCAN+rVV10 with spin–orbit coupling": -6.12}, "static_screening_length_in_r²SCAN+rVV10_Å": 42.2, "formation_energy_eV_per_formula_unit": {"HSE06": -2.92, "r²SCAN+rVV10": -2.78, "rev-vdW-DF2": -2.68}}, "formation_energy_when_neutral_eV": {"from graphite, F₂ gas and α-S": {"HSE06": 0.98, "r²SCAN+rVV10": 0.73, "rev-vdW-DF2": 0.72}, "on the two limits": "They are lower bounds, since a guest's own compounds with the host's elements may form first, which can raise them by several eV.", "Mo-rich, with C from graphite and F from F₂ gas": {"HSE06": -0.48, "r²SCAN+rVV10": -0.66, "rev-vdW-DF2": -0.62}, "S-rich, with C from graphite and F from F₂ gas": {"HSE06": 0.98, "r²SCAN+rVV10": 0.73, "rev-vdW-DF2": 0.72}}, "charge_with_the_Fermi_level_at_mid_gap": {"HSE06": "-1", "screened hybrid": "-1", "r²SCAN+rVV10": "-1", "rev-vdW-DF2": "-1"}, "charges_stable_within_the_gap": {"HSE06": [0, -1], "screened hybrid": [1, 0, -1]}, "charge_transition_levels": [{"transition": "(+1/0)", "from_the_vacuum_eV": {"HSE06": -6.61, "screened hybrid": -6.57, "r²SCAN+rVV10": -6.47, "rev-vdW-DF2": -6.42, "r²SCAN+rVV10 with spin–orbit coupling": -6.44}, "above_the_valence_band_eV": {"HSE06": -0.23, "screened hybrid": 0.08, "r²SCAN+rVV10": -0.31, "rev-vdW-DF2": -0.26, "r²SCAN+rVV10 with spin–orbit coupling": -0.31}, "below_the_conduction_band_eV": {"HSE06": 2.46, "screened hybrid": 2.67, "r²SCAN+rVV10": 2.08, "rev-vdW-DF2": 1.99, "r²SCAN+rVV10 with spin–orbit coupling": 2.04}}, {"transition": "(0/-1)", "from_the_vacuum_eV": {"HSE06": -5.68, "screened hybrid": -5.65, "r²SCAN+rVV10": -5.61, "rev-vdW-DF2": -5.62, "r²SCAN+rVV10 with spin–orbit coupling": -5.6}, "above_the_valence_band_eV": {"HSE06": 0.7, "screened hybrid": 1.01, "r²SCAN+rVV10": 0.55, "rev-vdW-DF2": 0.54, "r²SCAN+rVV10 with spin–orbit coupling": 0.52}, "below_the_conduction_band_eV": {"HSE06": 1.53, "screened hybrid": 1.74, "r²SCAN+rVV10": 1.22, "rev-vdW-DF2": 1.19, "r²SCAN+rVV10 with spin–orbit coupling": 1.21}}], "agreement_of_the_methods": "HSE06, r²SCAN+rVV10 and rev-vdW-DF2 agree on the sign of the formation energy from the elements, and span 0.26 eV, or 27% of the largest. HSE06, screened hybrid, r²SCAN+rVV10 and rev-vdW-DF2 agree on its charge at mid-gap. From the vacuum, the 4 functionals' (+1/0) levels span 0.19 eV, or 9% of HSE06's gap. From the vacuum, the 4 functionals' (0/-1) levels span 0.07 eV, or 3% of HSE06's gap.", "states": [{"charge": 1, "method": "HSE06", "net_spin_μB": 0, "structure": "One C lies 0.42 Å inwards and 0.15 Å sideways from a site of S, with 1 F at 1.32 Å and 3 Mo at 2.06, 2.13 and 2.27 Å. One F lies 0.90 Å outwards and 0.13 Å sideways from a site of S, with 1 C at 1.32 Å.", "Bader_charges_e": ["C -0.09", "F -0.68"], "one_electron_levels_in_the_gap_eV": {"HSE06": ["0.38: empty, 62% on Mo, 27% on S, 9% on C"], "r²SCAN+rVV10 with spin–orbit coupling": ["0.10 (×2): empty"]}, "charge_correction_eV": 0.72, "nearest_atoms": ["C 0.00 -0.01 1.09", "F 0.00 0.01 2.41", "Mo 0.13 -1.71 -0.06", "Mo -1.43 1.07 -0.06", "Mo 1.64 1.04 -0.08", "S 0.10 0.11 -1.64", "S -1.45 -2.60 1.52", "S -3.00 0.12 1.51", "S 3.18 0.10 1.49", "S 1.64 2.79 1.51", "S 1.66 -2.60 1.53", "S -1.46 2.81 1.53", "Mo -3.07 -1.73 -0.01"]}, {"charge": 0, "method": "HSE06", "net_spin_μB": 1, "structure": "One C lies 0.42 Å inwards and 0.11 Å sideways from a site of S, with 1 F at 1.33 Å and 3 Mo at 2.09 (×2) and 2.24 Å. One F lies 0.90 Å outwards and 0.05 Å sideways from a site of S, with 1 C at 1.33 Å.", "largest_moments_μB": ["Mo 0.40", "C 0.11", "Mo 0.09", "Mo 0.05"], "Bader_charges_e": ["C -0.11", "F -0.68"], "one_electron_levels_in_the_gap_eV": {"HSE06": ["0.66: down, empty, 58% on Mo, 26% on S, 12% on C"], "r²SCAN+rVV10 with spin–orbit coupling": ["0.23: empty"]}, "nearest_atoms": ["C -0.02 -0.01 1.08", "F 0.02 0.01 2.40", "Mo 0.09 -1.75 -0.08", "Mo -1.48 0.96 -0.08", "Mo 1.62 0.95 -0.09", "S 0.07 0.05 -1.66", "S -1.48 -2.64 1.51", "S -3.03 0.05 1.50", "S 3.16 0.04 1.49", "S 1.61 2.73 1.49", "S -1.49 2.74 1.51", "S 1.62 -2.65 1.51"]}, {"charge": -1, "method": "HSE06", "net_spin_μB": 0, "structure": "One C lies 0.44 Å inwards from a site of S, with 1 F at 1.35 Å and 3 Mo at 2.12 Å. One F lies 0.91 Å outwards from a site of S, with 1 C at 1.35 Å.", "Bader_charges_e": ["C -0.16", "F -0.70"], "one_electron_levels_in_the_gap_eV": {"HSE06": [], "r²SCAN+rVV10 with spin–orbit coupling": ["0.07 (×2): filled", "0.17 (×2): filled"]}, "charge_correction_eV": 0.78, "nearest_atoms": ["C 0.00 0.00 1.04", "F 0.00 0.00 2.39", "Mo 0.00 -1.78 -0.11", "Mo -1.54 0.89 -0.11", "Mo 1.54 0.89 -0.11", "S 0.00 0.00 -1.70", "S -3.08 0.00 1.49", "S -1.54 2.67 1.49", "S 1.54 -2.67 1.49", "S 3.08 0.00 1.49", "S 1.54 2.67 1.49", "S -1.54 -2.67 1.49"]}], "lowest_neutral_shapes_of_the_search": [{"method": "r²SCAN+rVV10, roughly, in the small cell", "above_the_lowest_eV": 0.0, "net_spin_μB": 1, "structure": "One C lies 0.45 Å inwards and 0.08 Å sideways from a site of S, with 1 F at 1.34 Å and 3 Mo at 2.11 (×2) and 2.21 Å. One F lies 0.90 Å outwards and 0.06 Å sideways from a site of S, with 1 C at 1.34 Å."}, {"method": "r²SCAN+rVV10, roughly, in the small cell", "above_the_lowest_eV": 2.31, "net_spin_μB": 1, "structure": "One C lies 0.57 Å inwards from a site of S, with 3 Mo at 2.04 Å. One F lies 1.45 Å beyond the sheet's outer plane of atoms, in line with a site of S along the normal, with 1 S at 1.61 Å."}], "run_times": ["r²SCAN+rVV10 single point in our DFT code (48 atoms): 16 s on 4 vCPUs (AMD EPYC).", "r²SCAN+rVV10 rough relaxations of the search, up to eight in turn, in our DFT code, 14 runs (49 atoms): 31 to 1,861 s each on 4 vCPUs (AMD EPYC, AMD EPYC 9755, Intel Xeon).", "relaxations with a learned potential, and not DFT (49 atoms): 8 s on one shared H100.", "r²SCAN+rVV10 single point in our DFT code, 5 runs (108 to 109 atoms): 28 to 142 s each on 16 vCPUs (AMD EPYC, AMD EPYC 9755).", "r²SCAN+rVV10 relaxation in our DFT code, 6 runs (109 atoms): 96 to 513 s each on 16 vCPUs (AMD EPYC 9755).", "HSE06 single point in our DFT code (108 atoms): 13 s on one H200.", "HSE06 relaxation in our DFT code, 3 runs (109 atoms): 13 to 26 s each on one H100.", "HSE06 search for a lower electronic state in our DFT code, 3 runs (109 atoms): 46 to 81 s each on one H100.", "r²SCAN+rVV10 search for a lower electronic state in our DFT code, 3 runs (109 atoms): 353 to 1,161 s each on 16 vCPUs (AMD EPYC 9755, Intel Xeon 6975P-C, Intel Xeon Platinum 8488C).", "screened hybrid single point in our DFT code (108 atoms): 24 s on one H200.", "screened hybrid single point with a search for a lower electronic state in our DFT code, 3 runs (109 atoms): 40 to 101 s each on one H100.", "rev-vdW-DF2 single point in our DFT code (108 atoms): 30 s on 16 vCPUs (AMD EPYC).", "rev-vdW-DF2 relaxation with a search for a lower electronic state in our DFT code, 3 runs (109 atoms): 101 to 264 s each on 16 vCPUs (AMD EPYC 9755, Intel Xeon 6975P-C).", "r²SCAN+rVV10 spin–orbit single point in our DFT code (108 atoms): 11 s on one H200.", "r²SCAN+rVV10 spin–orbit single point with a search for a lower electronic state in our DFT code, 3 runs (109 atoms): 18 to 44 s each on one H100."]}